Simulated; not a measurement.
{"formula": "Rb2Np3HfO12", "space_group": "R-3m", "property": "magnetic ground state among collinear orders", "method": {"name": "r²SCAN", "program": "dft", "known_error": "On compounds of Ce, Yb and the actinides in our tests, it told rightly whether a magnet has a net moment or is an antiferromagnet in 29 of 41, and gave moments to 30 of 43 that have no magnetic order."}, "notes": ["The moments are spins alone, and a site's is that within a sphere whose radius is about 0.4 of its atom's shortest bond.", "A label such as O1 counts that element's sites, in the structure's order.", "The values with spin–orbit coupling rest on a further run, with no atom moved and the spins started along c. All the others leave it out. A small change in an actinide's spin doesn't show that the coupling matters little.", "A partly filled 5f shell has several states in r²SCAN, and a calculation can end in one that is up to 0.1 eV per atom above the lowest, with another gap and another ranking of the magnetic orders.", "The moments on neptunium are the spins alone, without the orbital moment, which opposes the spin and is usually as large or larger. The real moments on neptunium, and their order, may be quite different, or they may vanish.", "r²SCAN puts the filled 5f levels of neptunium too high and the empty ones too low, so the real gap may be much wider than r²SCAN's, as it was by 1.5 to 2 eV in our tests of three dioxides.", "With spin–orbit coupling a gap in r²SCAN is usually too narrow, so it needn't be nearer the real one than the gap without."], "caution": "Some of these results are doubtful; see the notes after them.", "values": {"magnetic_order": "antiferromagnetic", "kind_of_order_is_decided_in_this_method": false, "net_moment_μB_per_formula_unit": 0.0, "site_moments_μB": {"Np": [0.98, -0.98], "O1": [0.04, -0.04], "O2": [0.06, -0.06, 0.0]}, "with_spin_orbit": {"sizes_of_spin_moments_μB": {"Np": 0.92}}, "without_it_on_the_same_k_points": {"sizes_of_spin_moments_μB": {"Np": 0.98}}, "list_of_orders": [{"order": "the ground state's order (spins opposed in 2/3 of the Np–Np pairs at 3.91 Å, 1/3 at 6.52 Å and 2/3 at 6.78 Å)", "energy_meV_per_magnetic_atom": -7.2}, {"order": "spins opposed in 2/3 of the Np–Np pairs at 3.91 Å, 1/3 at 6.52 Å and 1/3 at 6.78 Å", "energy_meV_per_magnetic_atom": -7.0}, {"order": "spins opposed in 2/3 of the Np–Np pairs at 3.91 Å, 2/3 at 6.52 Å and 2/3 at 6.78 Å", "energy_meV_per_magnetic_atom": -6.9}, {"order": "spins opposed in 2/3 of the Np–Np pairs at 3.91 Å, 2/3 at 6.52 Å and 1/3 at 6.78 Å", "energy_meV_per_magnetic_atom": -6.9}, {"order": "parallel spins", "energy_meV_per_magnetic_atom": 0}]}, "structure": {"cell": {"a": 7.828, "c": 18.341}, "sites": [["Rb", "6c", 0, 0, 0.3728], ["Np", "9d", 0.5, 0, 0.5], ["Hf", "3a", 0, 0, 0], ["O", "18h", 0.1269, 0.8731, 0.9373], ["O", "18h", 0.1284, 0.8716, 0.1905]], "relaxed_in": "r²SCAN", "starting_structure": "a calculated one from the Alexandria database"}, "ground_state": {"method": "r²SCAN", "program": "dft", "energy_above_hull_meV_per_atom": 36}, "notes_on_the_results": {"notes": ["By their coarse meshes of k-points, the list's energies can be several meV off.", "The magnetic order is undecided, since the lowest states are too close to rank with confidence. One of them has a net moment of 1.0 μB per formula unit, and the values are for another. Spins are opposed in 2/3 of the Np–Np pairs at 3.91 Å.", "This is the lowest state found from seven collinear starts. The list's distances and energies, per Np, are from rougher runs with fewer k-points, on the structure relaxed from parallel spins. With the full k-points, and relaxed only where that promised a gain, this state lies 7.2 meV per Np below parallel spins. Relaxing this order promised next to no gain, so its structure is the one to which the parallel start relaxed. The list leaves out further states, from −0.5 up.", "The ground state's band edges weren't searched for again with spin–orbit coupling, so its gap with that may be too wide."]}}